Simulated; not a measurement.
{"formula": "KBaFe2Br8", "space_group": "P1", "property": "relaxed structure and formation energy", "method": {"name": "r²SCAN+U+rVV10 (U = 2.5 eV on Fe)", "program": "dft", "known_error": "On oxides and halides with a U in our tests, it missed measured formation enthalpies by 0.03 eV per atom and volumes by 2% on average. Its competing phases and elements may have used any of our builds. Put on one zero, their energies agreed within 0.13 meV per atom in nine of ten, but about one magnetic run in fifty ended in another state."}, "notes": ["A learned potential took the relaxation's first steps, and DFT finished it. No distortion of lower symmetry was looked for, except any that an order of spins or orbitals brings, so the crystal may be unstable against one.", "The hull is built from a list of measured and predicted phases of these elements, in the same method. Most of those were relaxed by a learned potential and then loosely by DFT, which in a few left the potential's cell as it was.", "The energies of the metals with a U, and of O₂, F₂ and Cl₂, each have a shift that is fitted to measured formation enthalpies.", "A label such as Fe1 counts that element's sites, in the structure's order.", "The formation energy is relative to bcc K, bcc Ba, Fe's fitted energy and solid Br₂.", "Our list of phases has no other structure of this formula, so none was compared.", "Its gap is called direct or indirect in the zone of the magnetic cell, which is twice as large as the crystal's primitive cell and folds its bands.", "In our tests on five chlorides and bromides, the gap in r²SCAN with a U was up to 1.5 eV too narrow.", "r²SCAN+U+rVV10 can choose the wrong magnetic order, or give one to a crystal that really has none.", "With a U, an order of the d orbitals can distort a crystal far more than it really does."], "caution": "Some of these results are doubtful; see the notes after them.", "values": {"formation_energy_eV_per_atom": -1.337, "energy_above_hull_meV_per_atom": 75, "band_gap_eV": 1.25, "gap_is_direct": false, "least_direct_gap_eV": 1.3, "density_g_per_cm3": 3.88, "volume_Å3_per_atom": 33.05, "magnetic_order": "antiferromagnetic", "kind_of_order_is_decided_in_this_method": true, "net_moment_μB_per_formula_unit": 0.0, "dimensions_of_bonding": 3, "is_polar": true, "nearest_neighbours_Å": {"Fe–Br": 2.34, "Ba–Br": 3.24, "K–Br": 3.4}, "neighbours": {"K": "8 Br at 3.40 to 3.95 Å and 2 Fe at 3.92 and 4.01 Å [3 more Br at 4.70 to 4.82 Å]", "Ba": "9 Br at 3.24 to 4.00 Å [2 more Br at 4.16 to 4.23 Å]", "Fe1": "4 Br (2 at 2.34, 1 at 2.35 and 1 at 2.38 Å) [FeBr₄ tetrahedron, angles 104 to 118°]", "Fe2": "4 Br at 2.41 to 2.50 Å [FeBr₄ tetrahedron, angles 98 to 113°]", "Br1": "1 Fe at 2.47 Å and 2 Ba at 3.24 and 4.00 Å", "Br2 and Br6": "1 Fe at 2.34 to 2.35 Å and 1 Ba at 3.30 to 3.55 Å", "Br3": "1 Fe at 2.41 Å and 3 K (1 at 3.53, 1 at 3.57 and 1 at 3.95 Å)", "Br4": "1 Fe at 2.44 Å, 1 Ba at 3.28 Å and 2 K at 3.48 and 3.63 Å", "Br5": "1 Fe at 2.34 Å and 2 K at 3.53 and 3.54 Å", "Br7": "1 Fe at 2.50 Å, 2 Ba at 3.35 and 3.38 Å and 1 K at 3.40 Å", "Br8": "1 Fe at 2.38 Å and 2 Ba at 3.55 and 3.71 Å"}, "lowest_mixture_of_other_formulas": [{"formula": "KFeBr4", "space_group": "Pnna", "share_of_atoms": 0.5, "formation_energy_eV_per_atom": -1.126, "structure_is_by_analogy": true}, {"formula": "BaBr2", "space_group": "Pnma", "share_of_atoms": 0.25, "formation_energy_eV_per_atom": -2.556, "structure_is_from": "the Materials Project"}, {"formula": "FeBr2", "space_group": "P-3m1", "share_of_atoms": 0.25, "formation_energy_eV_per_atom": -0.838, "structure_is_from": "the Materials Project"}], "energy_above_that_mixture_meV_per_atom": 75}, "structure": {"cell": {"a": 5.645, "b": 6.554, "c": 11.764, "alpha": 90.29, "beta": 93.85, "gamma": 113.96}, "sites": [["K", "1a", 0, 0, 0], ["Ba", "1a", 0.421, 0.9133, 0.5823], ["Fe", "1a", 0.8629, 0.3213, 0.3253], ["Fe", "1a", 0.9705, 0.48, 0.8097], ["Br", "1a", 0.1767, 0.3925, 0.6488], ["Br", "1a", 0.2375, 0.6469, 0.3076], ["Br", "1a", 0.2577, 0.5863, 0.981], ["Br", "1a", 0.5687, 0.1569, 0.8369], ["Br", "1a", 0.621, 0.2148, 0.149], ["Br", "1a", 0.6221, 0.4012, 0.4607], ["Br", "1a", 0.8897, 0.7978, 0.7255], ["Br", "1a", 0.9182, 0.0016, 0.3946]], "relaxed_in": "r²SCAN+U+rVV10 (U = 2.5 eV on Fe)", "before_relaxation": {"source": "a calculated one from the Alexandria database", "space_group": "P-3", "cell": {"a": 7.038, "c": 10.824}, "sites": [["K", "1a", 0, 0, 0], ["Ba", "1b", 0, 0, 0.5], ["Fe", "2d", "1/3", "2/3", 0.2297], ["Br", "2d", "1/3", "2/3", 0.0125], ["Br", "6g", 0.0036, 0.3467, 0.3002]]}}, "notes_on_the_results": {"notes": ["The crystal's relaxation moved far from the starting structure.", "The crystal's relaxation began in space group P-3 with 12 atoms in the primitive cell, and didn't keep that symmetry.", "Through its 9 Br, Ba shares edges with 2 Ba and 2 Fe, and corners with 2 Ba and 5 Fe. Through its 4 Br, Fe1 shares an edge with 1 Ba, and corners with 2 Ba. Through its 4 Br, Fe2 shares an edge with 1 Ba, and corners with 3 Ba. That count leaves out K.", "Occupations of the d shells' natural orbitals, out of 1 for each spin, with U = 2.5 eV on Fe: Fe1, majority 1.00 × 5 and minority 0.30, 0.26, 0.25, 0.13, 0.12; Fe2, majority 1.00 × 5 and minority 0.99, 0.11, 0.10, 0.07, 0.05.", "The electrons with a U may settle in several states, and this is the lowest that a search found in this cell. The orbitals with a U have less symmetry than the starting structure, and the atoms were free to follow."]}, "run_times": {"relaxation_and_ground_state": ["The learned potential PET-OMat, first guess at the structure, which DFT may not use (12 atoms): 12 s on 4 vCPUs (AMD EPYC).", "r²SCAN+U+rVV10 single point, 2 runs (12 atoms, 24 k-points, spin-polarised): 44 s to 9.9 min each on 4 vCPUs (AMD EPYC).", "r²SCAN+U+rVV10 single point, 2 runs (12 atoms, spin-polarised, light settings): 75 s (90 k-points) and 76 s (75 k-points) on 16 vCPUs (Intel Xeon).", "r²SCAN+U+rVV10 search for the lowest filling of the orbitals, 6 runs (spin-polarised, light settings): from 39 s (12 atoms, 12 k-points) to 6.8 min (24 atoms, 4 k-points) on 4 vCPUs, summing to 15 min.", "r²SCAN+U+rVV10 search for the lowest filling of the orbitals (24 atoms, 4 k-points, spin-polarised, light settings): 24 s on 16 vCPUs (Intel Xeon).", "r²SCAN+U+rVV10 single point, 5 runs (12 atoms): from 10 s (18 k-points, spin-polarised, light settings) to 30 s (24 k-points, spin-polarised) on 4 vCPUs (AMD EPYC), summing to 81 s.", "r²SCAN+U+rVV10 single point, 72 runs: from 7 s (24 atoms, 12 k-points, spin-polarised, light settings) to 2.4 min (24 atoms, 126 k-points, spin-polarised) on 16 vCPUs, summing to 43 min.", "r²SCAN+U+rVV10 relaxation, 7 runs (spin-polarised): from 33 s (12 atoms, 24 k-points, 4 steps) to 10 min (12 atoms, 120 k-points, 13 steps) on 16 vCPUs (Intel Xeon), summing to 32 min.", "r²SCAN+U+rVV10 relaxation, 3 runs (spin-polarised, 5 steps): from 23 s (12 atoms, 24 k-points) to 36 s (24 atoms, 12 k-points) on 16 vCPUs (Intel Xeon), summing to 89 s.", "r²SCAN+U+rVV10 single point, 41 runs (spin-polarised): from 10 s (12 atoms, 32 k-points, light settings) to 4.7 min (24 atoms, 60 k-points) on 16 vCPUs (Intel Xeon), summing to 25 min.", "r²SCAN+U+rVV10 single point, 3 runs: from 33 s (12 atoms, 24 k-points, light settings) to 85 s (24 atoms, 12 k-points, spin-polarised) on 4 vCPUs (Intel Xeon), summing to 3.4 min.", "r²SCAN+U+rVV10 single point with band energies, 2 runs (24 atoms, 60 k-points, spin-polarised): 2.5 min (bands at 60 k-points) and 4.1 min (bands at 87 k-points) on 16 vCPUs (Intel Xeon).", "Together these used 32 vCPU-hours."]}}